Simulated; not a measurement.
{"material": "amorphous SiO₂/largely crystalline HfO₂ with an oxide layer of 75% Sr and 25% Ba", "family": "dipole layers between amorphous silica and largely crystalline hafnia", "design": {"dopant": "Ba", "codopant": "Sr", "share": 75}, "added_cations_1e14_per_cm2": {"Ba": 1.81, "Sr": 5.44}, "method": "Learned potentials made this structure. NEP89 quenched the two films, and PET-MAD relaxed them, and then, with every mass set to 25 u, melted the middle of the stack at 5000 K, held it at 3200 K for 4.5 ps, cooled it to 1400 K in 9 ps and then to 100 K, and relaxed it. r²SCAN at 500 eV (PAW, Γ point, dipole correction) then relaxed it for up to 12 steps, towards 0.12 eV/Å. Atoms tagged 0 stayed where the potentials put them, and those tagged 2 moved as one body. The undoped stacks' and crystalline oxides' values were calculated beforehand in the DFT code, with the same PAW files. A threshold shift is the vacuum step of a blank, which is the same stack with a layer of HfO₂, less this stack's.", "check_against_measurements": "This method missed its check: for six elements, differences between mean shifts were 0.32 V off, where 0.25 was allowed and predicting no change gives 0.44. That supports a large change's direction, and not its size. The other quantities are unchecked. No measured shift was compared for Ba. Measured with Sr alone, in other stacks: the most negative of five caps of unknown dose (Kirsch et al., Applied Physics Letters, 2008), whose shifts were 0.25 to 0.6 V in size (Sivasubramani et al., VLSI Symposium 2007).", "limits": "There is no silicon channel, gate metal or fixed charge, and the layer was put at the interface by hand. The potentials have no explicit long-range electrostatics. PET-MAD's energies favour large dipoles more than r²SCAN's do, so it probably exaggerates differences between layers. The slab's free faces can set its gap. The melt's height is fixed by an assumed volume for each oxide, which the added thickness mostly repeats.", "note": "This is one small glass. Its step scatters from glass to glass by 0.6 to 1.2 V, depending on the layer, so only the mean of many is a prediction. A state's shares are as the DFT code divides it among the atoms, and another division would give other shares.", "zero_of_the_shifts": "The blank only adds HfO₂ to HfO₂, which should shift nothing, yet its vacuum step lies 0.26 ± 0.05 V from that of the stack with no layer, for an unknown cause. So the zero of these shifts is unsure by about that much, and those from the blank were mostly more negative than the measured ones.", "threshold_shift_of_all_cells_V": {"mean": -1.08, "standard_error": 0.088, "cells": 127, "mean_from_the_stack_with_no_layer": -0.823}, "r2SCAN": {"vacuum_step_hafnia_less_silica_eV": -0.339, "slab_gap_eV": 4.002, "highest_filled_state_shares": {"O": 0.95, "Si": 0.0, "Hf": 0.05, "Sr": 0.0, "Ba": 0.0}, "lowest_empty_state_shares": {"O": 0.64, "Si": 0.1, "Hf": 0.06, "Sr": 0.15, "Ba": 0.05}, "threshold_shift_V": -1.269, "largest_force_left_eV_per_angstrom": 0.059, "dopants": {"Ba": {"effective_coordination_number": 4.0, "oxygen_bond_angstrom": 2.588, "share_of_its_oxygens_on_Si": 0.56, "share_of_its_oxygens_on_Hf": 0.67}, "Sr": {"effective_coordination_number": 5.52, "oxygen_bond_angstrom": 2.543, "share_of_its_oxygens_on_Si": 0.5, "share_of_its_oxygens_on_Hf": 0.5}}, "Si_O_Si_bridges": 44, "oxygens_on_one_Si": 9, "O_O_bonds": 0}, "structure_from_the_learned_potentials": {"cell_angstrom": [10.5, 10.5, 29.0], "elements": "O O O Si O Si O Si O O O Si Si O Si O Si O O Si O O O Si Si O O O Si Si O Si O Si O Si O Si O Si O O Si O Si O O O O Si O O O O O O O O O O Si O Si O Si O O O O O Si O Hf Hf O Hf O O O O O O Hf O Hf Hf O Hf O Hf O O O O O Hf Hf Hf O O Hf O Hf O O O O Hf Hf O O O Hf O O O Hf O O Hf O O O Hf O O O O O O Hf O Hf O O O Hf O O Hf O O Hf O O O Sr Sr O Ba Ba O O Sr O O Sr Sr Sr O", "tags": "1110100110100011111010010000001110010101011001001011010100111100100011102221121221221211112211121112121211212121221211222122212121112122121212211111111111111111", "positions_angstrom": [[2.428, 5.994, 9.852], [6.834, 8.841, 12.663], [2.169, 10.275, 9.998], [3.048, 6.274, 8.376], [5.724, 6.08, 9.92], [3.704, 4.766, 5.91], [3.866, 1.414, 7.421], [3.172, 1.003, 10.332], [5.554, 8.025, 14.836], [5.513, 8.206, 5.296], [8.367, 2.936, 12.093], [8.765, 9.824, 6.229], [5.03, 0.634, 8.238], [2.208, 0.648, 5.472], [2.15, 5.633, 14.166], [4.593, 0.528, 9.767], [5.663, 7.425, 8.908], [5.934, 0.747, 13.14], [8.388, 1.636, 9.768], [8.962, 6.721, 6.42], [5.154, 6.811, 12.46], [8.94, 5.704, 7.699], [10.147, 10.12, 5.384], [2.381, 5.138, 11.216], [7.987, 1.631, 8.215], [7.657, 6.452, 5.449], [0.04, 3.918, 8.857], [5.44, 9.821, 7.346], [5.764, 9.775, 5.739], [8.961, 4.293, 8.496], [3.44, 1.102, 11.952], [5.433, 8.207, 13.256], [0.477, 1.441, 8.823], [3.611, 1.467, 5.821], [2.461, 5.691, 5.308], [5.299, 5.581, 11.372], [8.666, 0.412, 7.418], [8.95, 1.66, 11.244], [1.766, 6.825, 7.554], [0.799, 10.358, 8.998], [6.324, 6.992, 7.493], [8.169, 4.521, 9.912], [4.314, 0.394, 13.163], [6.371, 1.542, 8.288], [6.106, 6.777, 5.888], [8.392, 0.322, 11.967], [8.414, 3.063, 7.566], [5.112, 5.533, 5.485], [8.942, 5.585, 12.189], [1.471, 6.856, 5.945], [6.387, 8.589, 9.658], [10.373, 9.413, 9.891], [4.819, 0.511, 5.144], [1.291, 3.966, 11.14], [8.879, 8.308, 6.825], [6.478, 4.654, 11.989], [3.632, 4.993, 7.531], [3.628, 3.132, 5.498], [0.579, 5.346, 14.539], [0.05, 1.923, 11.197], [7.309, 10.344, 13.083], [3.524, 0.803, 14.465], [1.202, 9.896, 5.891], [1.726, 8.403, 5.411], [8.034, 4.434, 11.535], [1.096, 9.805, 7.495], [4.09, 7.516, 8.574], [7.354, 10.024, 5.412], [2.013, 6.111, 12.487], [2.506, 2.377, 9.855], [0.842, 2.762, 9.842], [10.402, 6.494, 5.678], [4.078, 9.446, 23.422], [9.335, 9.441, 23.434], [5.225, 0.693, 23.856], [2.922, 9.153, 19.676], [1.658, 4.157, 20.249], [0.299, 2.441, 22.037], [2.952, 6.825, 14.862], [5.55, 5.945, 22.037], [5.221, 4.195, 23.851], [3.712, 4.496, 18.729], [4.074, 5.942, 23.421], [8.081, 2.441, 21.851], [5.862, 0.657, 18.347], [1.416, 0.693, 22.319], [6.69, 4.194, 20.231], [10.03, 9.719, 14.826], [1.878, 0.678, 20.069], [0.291, 7.841, 18.014], [0.302, 9.442, 22.039], [8.076, 5.944, 21.85], [10.354, 0.555, 16.273], [9.763, 1.709, 19.005], [4.662, 2.206, 19.075], [1.411, 7.691, 22.315], [9.467, 6.36, 14.006], [2.767, 2.583, 19.625], [7.018, 7.753, 20.288], [2.785, 0.697, 23.795], [0.607, 0.631, 18.157], [10.478, 7.687, 23.849], [2.523, 5.956, 19.548], [5.221, 7.693, 23.852], [6.651, 5.794, 18.114], [7.12, 0.637, 20.174], [8.039, 0.693, 23.812], [7.894, 5.931, 19.694], [4.076, 2.442, 23.424], [8.107, 10.377, 14.481], [2.824, 5.939, 21.832], [10.036, 9.565, 19.044], [1.412, 4.191, 22.317], [2.83, 9.454, 21.834], [4.31, 9.958, 18.519], [5.556, 9.446, 22.042], [8.344, 2.719, 19.787], [10.036, 8.07, 16.066], [2.781, 4.194, 23.79], [9.333, 2.438, 23.434], [0.296, 5.94, 22.034], [1.41, 6.258, 17.95], [8.036, 7.693, 23.807], [6.666, 4.193, 22.333], [10.478, 4.19, 23.852], [9.207, 4.457, 19.569], [2.828, 2.44, 21.833], [1.986, 2.096, 17.849], [2.782, 7.695, 23.785], [9.833, 8.163, 13.286], [8.161, 9.331, 19.696], [8.954, 7.314, 18.651], [9.33, 5.939, 23.433], [5.562, 0.922, 16.444], [8.035, 4.192, 23.807], [8.085, 9.45, 21.851], [5.639, 4.067, 18.363], [10.482, 0.69, 23.854], [1.378, 7.729, 20.146], [6.67, 0.694, 22.336], [3.858, 7.437, 19.431], [5.555, 2.443, 22.043], [6.666, 7.694, 22.334], [4.217, 9.262, 12.876], [5.533, 3.857, 16.382], [1.811, 9.293, 17.846], [1.45, 8.773, 11.986], [3.676, 9.139, 16.132], [7.126, 2.53, 18.186], [7.591, 2.248, 15.761], [8.535, 7.954, 10.501], [2.927, 4.2, 14.273], [3.952, 4.693, 11.444], [1.545, 2.253, 13.25], [7.842, 5.971, 14.928], [7.232, 9.655, 17.99], [3.623, 2.502, 16.158], [7.418, 7.641, 16.672], [5.235, 5.515, 14.786], [0.876, 10.418, 13.621]]}, "structure_after_r2SCAN": {"cell_angstrom": [10.5, 10.5, 29.0], "elements": "O O O Si O Si O Si O O O Si Si O Si O Si O O Si O O O Si Si O O O Si Si O Si O Si O Si O Si O Si O O Si O Si O O O O Si O O O O O O O O O O Si O Si O Si O O O O O Si O Hf Hf O Hf O O O O O O Hf O Hf Hf O Hf O Hf O O O O O Hf Hf Hf O O Hf O Hf O O O O Hf Hf O O O Hf O O O Hf O O Hf O O O Hf O O O O O O Hf O Hf O O O Hf O O Hf O O Hf O O O Sr Sr O Ba Ba O O Sr O O Sr Sr Sr O", "tags": "1110100110100011111010010000001110010101011001001011010100111100100011102221121221221211112211121112121211212121221211222122212121112122121212211111111111111111", "positions_angstrom": [[2.418, 5.968, 9.834], [6.722, 8.854, 12.564], [2.136, 10.285, 9.972], [3.048, 6.274, 8.376], [5.718, 6.044, 9.876], [3.704, 4.766, 5.91], [3.866, 1.414, 7.421], [3.137, 1.019, 10.282], [5.424, 8.033, 14.726], [5.513, 8.206, 5.296], [8.372, 2.948, 12.1], [8.765, 9.824, 6.229], [5.03, 0.634, 8.238], [2.208, 0.648, 5.472], [2.047, 5.615, 14.108], [4.567, 0.518, 9.755], [5.665, 7.415, 8.911], [5.83, 0.762, 13.068], [8.371, 1.671, 9.762], [8.962, 6.721, 6.42], [5.068, 6.81, 12.368], [8.94, 5.704, 7.699], [10.147, 10.12, 5.384], [2.373, 5.102, 11.196], [7.987, 1.631, 8.215], [7.657, 6.452, 5.449], [0.04, 3.918, 8.857], [5.44, 9.821, 7.346], [5.764, 9.775, 5.739], [8.961, 4.293, 8.496], [3.374, 1.165, 11.894], [5.326, 8.215, 13.148], [0.431, 1.433, 8.805], [3.611, 1.467, 5.821], [2.461, 5.691, 5.308], [5.28, 5.552, 11.327], [8.666, 0.412, 7.418], [8.926, 1.67, 11.235], [1.766, 6.825, 7.554], [0.763, 10.357, 8.989], [6.324, 6.992, 7.493], [8.186, 4.532, 9.918], [4.211, 0.405, 13.087], [6.371, 1.542, 8.288], [6.106, 6.777, 5.888], [8.312, 0.342, 11.926], [8.414, 3.063, 7.566], [5.112, 5.533, 5.485], [8.937, 5.597, 12.214], [1.471, 6.856, 5.945], [6.394, 8.573, 9.657], [10.339, 9.394, 9.861], [4.819, 0.511, 5.144], [1.295, 3.917, 11.118], [8.879, 8.308, 6.825], [6.471, 4.657, 11.962], [3.632, 4.993, 7.531], [3.628, 3.132, 5.498], [0.482, 5.31, 14.462], [0.028, 1.896, 11.173], [7.198, 10.346, 12.999], [3.382, 0.776, 14.377], [1.202, 9.896, 5.891], [1.726, 8.403, 5.411], [8.044, 4.455, 11.548], [1.096, 9.805, 7.495], [4.09, 7.516, 8.574], [7.354, 10.024, 5.412], [1.969, 6.091, 12.433], [2.487, 2.377, 9.747], [0.826, 2.75, 9.819], [10.402, 6.494, 5.678], [3.879, 9.418, 23.246], [9.136, 9.413, 23.258], [5.025, 0.664, 23.68], [2.734, 9.118, 19.517], [1.468, 4.126, 20.07], [0.099, 2.412, 21.862], [2.821, 6.823, 14.808], [5.351, 5.916, 21.861], [5.022, 4.167, 23.676], [3.536, 4.475, 18.558], [3.875, 5.914, 23.246], [7.881, 2.413, 21.676], [5.695, 0.632, 18.191], [1.216, 0.664, 22.144], [6.493, 4.172, 20.052], [9.906, 9.681, 14.683], [1.684, 0.646, 19.897], [0.136, 7.778, 17.877], [0.102, 9.414, 21.863], [7.877, 5.916, 21.675], [10.192, 0.502, 16.132], [9.557, 1.638, 18.865], [4.458, 2.186, 18.852], [1.211, 7.663, 22.14], [9.397, 6.434, 14.076], [2.575, 2.557, 19.459], [6.842, 7.732, 20.103], [2.585, 0.669, 23.619], [0.428, 0.588, 18.02], [10.278, 7.659, 23.674], [2.338, 5.911, 19.378], [5.021, 7.665, 23.677], [6.454, 5.778, 17.937], [6.922, 0.609, 20.008], [7.84, 0.665, 23.637], [7.703, 5.906, 19.519], [3.876, 2.414, 23.248], [7.979, 10.349, 14.402], [2.624, 5.911, 21.657], [9.858, 9.512, 18.869], [1.213, 4.162, 22.141], [2.63, 9.425, 21.659], [4.14, 9.938, 18.398], [5.356, 9.417, 21.867], [8.158, 2.687, 19.624], [9.868, 7.94, 15.836], [2.582, 4.166, 23.615], [9.133, 2.41, 23.258], [0.096, 5.912, 21.858], [1.236, 6.192, 17.768], [7.836, 7.665, 23.632], [6.467, 4.165, 22.158], [10.278, 4.161, 23.676], [9.004, 4.42, 19.376], [2.629, 2.412, 21.658], [1.778, 2.075, 17.694], [2.582, 7.666, 23.609], [9.707, 8.162, 13.131], [7.984, 9.312, 19.539], [8.789, 7.264, 18.471], [9.131, 5.911, 23.257], [5.39, 0.857, 16.284], [7.835, 4.164, 23.632], [7.885, 9.422, 21.676], [5.466, 4.041, 18.206], [10.283, 0.662, 23.679], [1.166, 7.691, 19.945], [6.471, 0.666, 22.161], [3.66, 7.408, 19.289], [5.356, 2.415, 21.868], [6.466, 7.666, 22.158], [4.113, 9.276, 12.762], [5.389, 3.809, 16.227], [1.635, 9.257, 17.673], [1.397, 8.73, 11.911], [3.562, 9.181, 16.026], [6.944, 2.492, 18.022], [7.426, 2.254, 15.61], [8.542, 7.877, 10.537], [2.838, 4.189, 14.197], [3.943, 4.651, 11.409], [1.449, 2.24, 13.238], [7.704, 5.963, 14.822], [7.072, 9.644, 17.83], [3.468, 2.49, 16.073], [7.232, 7.637, 16.542], [5.106, 5.519, 14.706], [0.767, 10.388, 13.512]]}, "run_times": ["melt and quench of 2 cells with the learned potential PET-MAD, 64 runs (160 atoms): 2,636 to 7,212 s each on 4 vCPUs (AMD EPYC, Intel Xeon).", "r²SCAN relaxation, 127 runs (160 atoms): 93 to 1,221 s each on 16 vCPUs (AMD EPYC, Intel Xeon).", "HSE06 single point, 4 runs (160 atoms): 686 to 1,504 s each on 16 vCPUs (AMD EPYC, Intel Xeon)."]}